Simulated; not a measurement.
{"formula": "CsSmSiS4", "space_group": "P2_12_12_1", "property": "point defect", "of": {"defect": "S vacancy", "site": ["S", "4a", 0.1061, 0.246, 0.8482]}, "method": {"name": "DD-RSH-CAM supercell at one k-point, with the atoms held where r²SCAN+rVV10 left them after a search in PBEsol, and corrected for its size", "program": "VASP 6.6.1, with our DFT code for the band gap and the permittivities, and pydefect 0.10.1 for the correction", "known_error": "Seven anion vacancies' levels were 0.2 eV from measured ones on average."}, "notes": ["The remaining notes are on the crystal's structure and ground state.", "Sm is calculated as trivalent, with its 4f electrons held in the core, so their moment and levels are left out. Its PAW file is pslibrary's, regenerated with an added f projector that was set by agreement with VASP.", "Sm's empty 4f level may really lie below the conduction band, and narrow the gap.", "The gap in r²SCAN+rVV10 is usually too narrow, unless a real 4f level lies inside it."], "caution": "Some of these results are doubtful; see the notes after them.", "structure": {"cell": {"a": 6.378, "b": 6.708, "c": 17.629}, "sites": [["Cs", "4a", -0.0032, 0.0098, 0.0325], ["Sm", "4a", 0.2069, 0.5164, 0.728], ["Si", "4a", 0.2109, 0.0182, 0.3353], ["S", "4a", 0.0517, 0.5147, 0.0933], ["S", "4a", 0.0698, 0.7489, 0.8564], ["S", "4a", 0.1061, 0.246, 0.8482], ["S", "4a", 0.1181, 0.0651, 0.221]], "relaxed_in": "r²SCAN+rVV10", "starting_structure": "a measured one from the Crystallography Open Database"}, "values": {"host_band_gap_eV": 4.68, "stable_charges": [2, 1, 0], "transition_levels": [{"charges": "+2/+1", "above_valence_band_eV": 1.96, "below_conduction_band_eV": 2.71}, {"charges": "+1/0", "above_valence_band_eV": 2.06, "below_conduction_band_eV": 2.61}]}, "ground_state": {"method": "r²SCAN+rVV10", "program": "our DFT code", "energy_above_hull_meV_per_atom": 0, "magnetic_order_without_4f_moments": "none"}, "notes_on_the_results": {"notes": ["Charges from +2 to −2 were calculated, in a supercell of 112 atoms whose images lie 13.4 Å apart. There, at one mean-value k-point, away from Γ, VASP relaxed ten defect structures with PBEsol, and then, with r²SCAN+rVV10, the best at each charge that the defect held. A relaxation stops, often at its first step in the second functional, once it is predicted to gain under 4 meV more in the first or 8 meV in the second, and that gain is counted. One that runs out of steps may have up to 50 meV left. The size correction (after Kumagai and Oba) uses a static permittivity of 6.3 to 11.0 by axis. Of three sites it is on the one that is lowest at a charge of +2, by 0.01 and 0.06 eV in PBEsol. Its other charges were started only there, and on another site its levels may differ. Of the four sites that S has, only three were calculated.", "VASP then ran DD-RSH-CAM on three of the defect's structures and on the perfect cell, with the atoms held. Those are the states that were stable in r²SCAN or might become so, and the hybrid hasn't tested any other charge. The valence-band top is the perfect cell's highest level, moved by r²SCAN's step from its k-point to the true top, and the gap of 4.7 eV is DD-RSH-CAM's by our DFT code. The 4f electrons of Sm are held in the core, so any band edge, level or trapping that they would bring is left out. DD-RSH-CAM's share of exact exchange falls from 100% at short range to 23% at long range, which is the inverse of the crystal's electronic permittivity, and is half way between at 0.4 Å.", "As the Fermi level rises through the gap, the defect's charge goes from +2 to +1, then 0. (+2/+1) lies 1.96 eV above the valence-band top and 2.71 eV below the conduction-band bottom. (+1/0) lies 2.06 eV above the valence-band top and 2.61 eV below the conduction-band bottom. No negative state was found to be stable in the gap.", "Counting from the valence-band top, the study from r²SCAN+rVV10's energies, in HSE06's gap of 3.8 eV, has (+2/+1) at 1.31 eV; (+1/0) at 1.51 eV. That puts (+2/+1) 2.51 eV and (+1/0) 2.31 eV below HSE06's conduction-band bottom.", "At a charge of +2, its nearest Si (at first 2.13 Å away) moves about 0.55 Å outwards. At a charge of +1, with one unpaired electron and 72% of the atoms' spin on one Si and two S, its nearest Si (at first 2.13 Å away) moves by under 0.05 Å on average. At a charge of 0, its nearest Si (at first 2.13 Å away) moves about 0.35 Å inwards.", "The charge +1 is stable by only 0.05 eV, which is within this method's error, so it may not be stable at all."]}, "run_times": {"this_property": ["Our DFT code, r²SCAN DFPT permittivity and Born charges with their ground state (28 atoms, 12 k-points, 72-point k-mesh for the field's response in a reduced basis): 62 s on one H100 GPU.", "Our DFT code, RPA@r²SCAN dielectric matrix at one q-point with its ground state (28 atoms, 2 k-points, 3,146 empty bands, 100 eV screening cutoff): 3.6 min on 16 vCPUs (AMD EPYC).", "Our DFT code, DD-RSH-CAM single point (28 atoms, 8 k-points): 1.9 min on 32 vCPUs (AMD EPYC).", "Our DFT code, DD-RSH-CAM's screened stand-in single point with band energies (28 atoms, 8 k-points, bands at 2 k-points): 4.8 min on 32 vCPUs (Intel Xeon).", "Our DFT code, r²SCAN single point, 2 runs (28 atoms): 24 s (12 k-points) and 89 s (60 k-points) on 4 vCPUs (Intel Xeon).", "Our DFT code, r²SCAN single point with band energies, 3 runs (28 atoms): from 26 s (12 k-points, bands at 13 k-points) to 70 s (36 k-points, bands at 4 k-points) on 4 vCPUs, summing to 2.3 min.", "Our DFT code, HSE06 single point with band energies (28 atoms, 8 k-points, bands at 2 k-points): 3.4 min on 32 vCPUs (Intel Xeon).", "Our DFT code, r²SCAN DFPT Γ-point phonons, permittivity and Born charges with their ground state (28 atoms, 12 k-points, 72-point k-mesh for the field's response in a reduced basis): 9.1 min on 16 vCPUs (AMD EPYC).", "pydefect, finite-size charge corrections, 13 runs: 2 to 3 s each on 4 vCPUs, summing to 30 s.", "Its runs, timed or not, include those on the perfect crystal, and the semilocal search for the defect's structures."]}}